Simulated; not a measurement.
{"formula": "Pr2Pt2In", "space_group": "P4/mbm", "property": "electric field gradients and quadrupole couplings", "method": {"name": "r²SCAN", "program": "our DFT code", "known_error": "These runs use's own PAW data, which differ from the ground state's."}, "notes": ["The gradients are for atoms at rest. Vzz is the tensor's principal value of largest size. A coupling is the size of eQVzz/h, for the isotope's tabulated quadrupole moment Q (Stone, IAEA, INDC(NDS)-0833, 2021).", "Spin–orbit coupling is left out, which can move the gradients at and beside Pt and In. In our tests it moved some heavy elements' by next to nothing, and Bi's in Bi₂Se₃ by over half.", "We haven't compared a gradient at Pt with measurement, so the known error doesn't cover it.", "In our tests on five metals of lanthanides with 4f in the core, each relaxed in both codes, our DFT code's and VASP's gradients at atoms other than the lanthanide and Pt differed by up to a quarter, and small ones and their asymmetries by more.", "Any hyperfine field from the 4f moments of Pr is left out.", "The remaining notes are on the crystal's structure and ground state.", "Pr is calculated as trivalent, with its 4f electrons held in the core, so their moment and levels are left out. Its PAW file is pslibrary's, regenerated with an added f projector that was set by agreement with VASP.", "The ground state's values with spin–orbit coupling are our DFT code's without it, plus the changes that VASP finds in r²SCAN, since our DFT code can't add it with our PAW files that hold 4f electrons in the core."], "caution": "Some of these results are doubtful; see the notes after them.", "values": {"sites": {"Pr": {"Vzz_1e21_V_per_m2": null}, "Pt": {"Vzz_1e21_V_per_m2": 27.9, "asymmetry": 0.25, "Vzz_axis": "along c"}, "In": {"Vzz_1e21_V_per_m2": 5.06, "asymmetry": 0.0, "isotope": "115In", "quadrupole_coupling_size_MHz": 94.5, "highest_NQR_line_MHz": 15.7}}}, "structure": {"cell": {"a": 7.877, "c": 3.905}, "sites": [["Pr", "4g", 0.1735, 0.6735, 0], ["Pt", "4h", 0.3718, 0.8718, 0.5], ["In", "2b", 0, 0, 0.5]], "relaxed_in": "r²SCAN", "starting_structure": "a calculated one from the Open Quantum Materials Database"}, "ground_state": {"method": "r²SCAN", "program": "our DFT code", "energy_above_hull_meV_per_atom": 33, "magnetic_order_without_4f_moments": "none"}, "notes_on_the_results": {"notes": ["In 10²¹ V/m², Vzz comes out as +7.08 (asymmetry 0.67) at Pr. That isn't given as a value, since the 4f electrons are frozen as a round shell, which leaves out their own gradient.", "By Löwdin's projections in our DFT code, Pt's d orbitals hold 9.08 electrons, and dxy + dx²−y² − (dxz + dyz)/2 − dz² is +0.02, with z along the axis of Vzz. These counts move charge from anions to cations, so they compare only between sites with like neighbours, and to about 0.03 electron. A positive imbalance makes Vzz more positive, but uneven p orbitals, which aren't counted, often outweigh it.", "The gradient at Pt is what is left of large parts that cancel.", "At In, a coarser mesh of k-points may change the gradient by up to a quarter, or by 0.04 × 10²¹ V/m² where it is small."]}, "run_times": {"this_property": ["Our DFT code, r²SCAN single point with electric field gradients (10 atoms, 1,664 k-points): 2.2 min on 4 vCPUs (Intel Xeon).", "Our DFT code, r²SCAN single point with electric field gradients on a coarser k-mesh as a check (10 atoms, 784 k-points): 36 s on 4 vCPUs (Intel Xeon).", "Our DFT code, r²SCAN single point (10 atoms, 400 k-points): 27 s on 4 vCPUs (AMD EPYC).", "Together these used 13 vCPU-minutes."]}}